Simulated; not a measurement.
{"fragment": "MoO2F2", "formula": "MoO2F2", "face": "Mo(321)", "about": "Part of a network of reactions for the thermal atomic layer deposition of Mo on itself. The slab was cut from the crystal at rev-vdW-DF2's lattice (a = 3.149 Å), and is 8.2 Å thick, with its lowest 45% of atoms held. It has narrow (110) terraces, between close-packed steps. In rev-vdW-DF2's tests of this slab with Cl, CO and an adatom, a finer k-mesh than the energies' moved an energy of adsorption by up to 0.02 eV (0.9%), a wider cell (where the site was the same) by 0.010 eV (0.5%), and more held layers by 0.007 eV (0.4%), where the percentages are of those energies' mean size.", "method": "Plane-wave PAW DFT. rev-vdW-DF2 made the structures and vibrations, from starts that learned potentials proposed, and r²SCAN+rVV10, optB88-vdW and RPBE are single points on those structures. optB88-vdW is close kin to rev-vdW-DF2, so their agreement shows little, and RPBE has no dispersion, so it binds large fragments too weakly. A star marks what is adsorbed. Each fragment is alone in its cell on a clean face, where a film that grows is crowded and rough. Energies are electronic, with no zero-point energy unless they say so. The slab is Mo66, with its lowest 30 atoms held, in a cell of 1.11 nm² by 22.5 Å, with a dipole correction. Its k-mesh is 2×2 shifted for structures and 3×3 for energies, which are extrapolated from a Gaussian smearing of 0.2 eV. Each energy had a search for lower electronic states. rev-vdW-DF2's also tested for a magnet, and the other methods have spin only where it found one. Free molecules and solids were relaxed in rev-vdW-DF2 too, in cells and meshes of their own, and each method has one cutoff for them and the slab. Atoms count as bonded within 1.22 times the sum of their covalent radii plus 0.1 Å, and hollows of different stacking aren't told apart. Wavenumbers are with the slab held still, so by the reduced mass the stretch of a bond to one of its atoms is too low, by up to about half where that atom is much the lighter.", "search": "The learned potential PET-MAD relaxed 112 starts, which were made by bringing the free molecule down onto the face, and as that could put its centre on the slab, 72 more that were docked. It then tried 96 changes to the lowest. Another learned potential relaxed 144 more starts. DFT relaxed 5 of the proposed structures.", "known_errors": ["Against 9 binding energies of H, O and small molecules on Ru, Rh and Ir, derived from measurements, the mean absolute error was 0.33 eV (29% of the mean size) in rev-vdW-DF2, 0.49 (43%) in r²SCAN+rVV10, 0.33 (29%) in optB88-vdW and 0.29 (25%) in RPBE. In rev-vdW-DF2, all of them were too strong. RPBE's error is mostly that of NH₃ and two alkanes, which it binds too weakly or not at all. In rev-vdW-DF2, 7 differences between them of over 0.2 eV (0.61 on average) were 25% off, and 100% had the right sign. So rev-vdW-DF2 missed our pass mark (0.2 eV and 25%, with differences under 50% off and 85% right in sign). Trends between faces are barely tested. No measured case had a halogen, a precursor or a large ligand, or was on Mo or a compound.", "In all 26 whole reactions that were checked against tabulated enthalpies (of metal halides, carbonyls and RuO₄), all four methods put the way from the gaseous precursor to the film too far uphill, by a mean 1.6 to 1.9 eV a molecule (47% to 57% of the mean size). Their spread doesn't show this error, and how it's shared among the steps is unknown.", "A random 75 early fragments were searched again, about three times as hard and from another seed. In rev-vdW-DF2 that found a state over 0.1 eV lower (3% of a mean formation energy) in 6 of them, by at most 0.8 eV. The larger ones among them had had about 50 to 65 starts on PET-MAD, where later ones have 112."], "first_starts_that_became_something_else_on_PET-MAD": {"MoO2F* + F*": 20, "MoO2* + 2 F*": 1}, "adsorption_energy_eV": {"reaction": "MoO2F2(g) → MoO2F2*", "rev-vdW-DF2": -5.18, "r²SCAN+rVV10": -5.87, "optB88-vdW": -5.16, "RPBE": -3.37, "range": "2.50 eV, 51% of their mean size (0.71 eV without RPBE)", "signs": "agree"}, "formation_energy_eV": {"reaction": "Mo(solid) + 2 HF(g) + 2 H2O(g) → MoO2F2* + 3 H2(g)", "rev-vdW-DF2": -5.61, "r²SCAN+rVV10": -6.1, "optB88-vdW": -5.94, "RPBE": -4.09, "range": "2.01 eV, 37% of their mean size (0.49 eV without RPBE)", "signs": "agree"}, "desorption": {"about": "Whole, by detailed balance with an ideal gas, assuming that every collision sticks with no barrier, on 15 sites a nm². It may react sooner. The adsorbate's atoms vibrate harmonically on a rigid slab, with imaginary modes and those under 50 cm⁻¹ raised to that, which understates the entropy of what is loosely bound.", "°C": [200, 300, 400], "rev-vdW-DF2_zero_point_change_on_adsorbing_eV": -0.0, "free_energy_of_adsorption_at_10_Pa_eV": {"rev-vdW-DF2": [-3.76, -3.47, -3.19], "r²SCAN+rVV10": [-4.45, -4.16, -3.87], "optB88-vdW": [-3.74, -3.44, -3.16], "RPBE": [-1.95, -1.66, -1.37]}, "log10_rate_constant_per_s": {"rev-vdW-DF2": [-36.3, -26.8, -20.1], "r²SCAN+rVV10": [-43.6, -32.8, -25.3], "optB88-vdW": [-36.0, -26.5, -19.9], "RPBE": [-17.0, -10.8, -6.5], "range": [26.6, 22.0, 18.8], "range_without_RPBE": [7.6, 6.3, 5.4]}}, "in_rev-vdW-DF2": {"bonded": "Mo to 6 Mo; F to 1 Mo (×2); O to 3 Mo; O to 2 Mo", "bonds_to_the_slab_Å": {"Mo1–Mo(s)": [2.59, 2.63, 2.8, 2.9, 3.13, 3.19], "F2–Mo(s)": [2.14], "F3–Mo(s)": [2.23], "O4–Mo(s)": [2.07, 2.17, 2.2], "O5–Mo(s)": [1.98, 2.16]}, "own_bonds_Å": {"Mo1–F2": 2.03, "Mo1–F3": 2.06, "Mo1–O4": 2.11, "Mo1–O5": 2.01}, "bader_charge_e": -2.27, "bader_charges_e": {"Mo1": 1.28, "F2": -0.69, "F3": -0.7, "O4": -1.1, "O5": -1.06}, "work_function_eV": {"clean": 4.45, "with_it": 4.67}, "d_band_centre_of_the_bonded_atoms_when_clean_eV": -0.19, "largest_move_of_a_slab_atom_Å": 0.17, "wavenumbers_cm-1": "104 142 171 182 198 224 258 296 300 385 421 427 467 490 530", "poses_and_their_eV_above_it_on_the_structures_mesh": [["Mo to 6 Mo; F to 1 Mo (×2); O to 3 Mo; O to 2 Mo", 0.0], ["Mo to 6 Mo; F to 1 Mo (×2); O to 3 Mo; O to 2 Mo", 0.21], ["Mo to 6 Mo; F to 1 Mo (×2); O to 3 Mo; O to 2 Mo", 0.31], ["Mo to 5 Mo; F to 2 Mo; F to 1 Mo; O to 2 Mo; O to 3 Mo", 0.4]], "structure_Å": "Mo1 0.00 0.00 0.88; F2 1.88 0.54 1.41; F3 -0.48 1.92 1.41; O4 0.79 -1.95 0.72; O5 -1.73 -0.77 1.54; Mo(s) -0.96 0.41 -1.49; Mo(s) 1.11 -1.43 -1.39; Mo(s) 2.09 1.04 -0.67; Mo(s) -0.03 2.83 -0.57; Mo(s) -3.02 -0.30 0.13; Mo(s) -1.15 -2.22 0.05; Mo(s) 1.06 -4.00 0.03"}, "doubts": ["Some of these results are doubtful; see the notes after them."], "notes_on_the_results": {"doubts": ["In DFT 1 of its 5 starts didn't stay whole, and the lowest of those became MoO2F* + F*, so this minimum may be a high and short-lived one, whose energy is no guide to how strongly the face binds it."]}, "run_times": ["a search for a fragment's poses with the learned potential PET-MAD (71 atoms): 1,080 s on 16 vCPUs (Intel Xeon).", "relaxations with a learned potential, and not DFT (71 atoms): 28 s on one shared H100.", "rev-vdW-DF2 relaxation of a slab, 6 runs (66 to 71 atoms): 29 to 374 s each on 16 vCPUs (AMD EPYC, Intel Xeon).", "rev-vdW-DF2 single point on a slab, with a search for lower electronic states, 3 runs (66 to 71 atoms): 15 to 295 s each on 16 vCPUs (AMD EPYC).", "r²SCAN+rVV10 single point on a slab, with a search for lower electronic states, 2 runs (66 to 71 atoms): 109 to 1,012 s each on 16 vCPUs (AMD EPYC, Intel Xeon).", "optB88-vdW single point on a slab, with a search for lower electronic states, 2 runs (66 to 71 atoms): 31 to 239 s each on 16 vCPUs (AMD EPYC, Intel Xeon).", "RPBE single point on a slab, with a search for lower electronic states, 2 runs (66 to 71 atoms): 29 to 30 s each on 16 vCPUs (AMD EPYC).", "rev-vdW-DF2 force constants of an adsorbate by finite differences in the DFT code (71 atoms): 1,328 s on 16 vCPUs (Intel Xeon)."]}